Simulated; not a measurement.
{"formula": "YSc(BO3)2", "space_group": "R-3", "property": "Seebeck coefficient against doping and temperature", "of": {"carriers": "electrons"}, "method": {"name": "Boltzmann equation at a constant relaxation time, on r²SCAN's bands with spin–orbit coupling", "program": "The DFT code and BoltzTraP2 26.3.1", "known_error": "In our only tests with gaps over 1 eV in r²SCAN, on three oxides and TiCoSb, whose gaps reach 2.2 eV, it fell short of all 14 measured coefficients, typically by a third."}, "notes": ["BoltzTraP2 interpolated the bands from 198 k-points that symmetry leaves distinct, and misses further points near the edges by about 1 meV.", "Each mass is that of one parabolic band with as many electrons and the same conductivity or Seebeck coefficient.", "The values without an axis are for grains of all orientations side by side.", "While one sign of carrier conducts, the coefficient depends on how the relaxation time changes with energy, and not on its length. The second set of values has scattering in proportion to the density of states, which in doped crystals missed measurements by more, nearly always falling short, and sometimes had the wrong sign.", "Doping only moves the Fermi level in the static crystal's bands, which is crude at 10²¹ per cm³. Phonon drag and polarons are left out, and whether the crystal can be so doped or so heated isn't calculated.", "The remaining notes are on the crystal's structure and ground state.", "The gap in r²SCAN is typically 20 to 30% too narrow, by our tests."], "caution": "Some of these results are doubtful; see the notes after them.", "values": {"net_doping_per_cm3": [1e+18, 1e+19, 1e+20, 1e+21], "seebeck_coefficient_microvolt_per_K": {"300 K": [-664, -466, -272, -106], "600 K": [-751, -553, -356, -167], "900 K": [-795, -596, -398, -204]}, "seebeck_coefficient_with_scattering_by_density_of_states_microvolt_per_K": {"300 K": [-605, -407, -215, -58], "600 K": [-692, -494, -297, -110], "900 K": [-741, -543, -345, -151]}, "seebeck_coefficient_by_axis_microvolt_per_K": {"a": {"300 K": [-666, -468, -274, -108], "600 K": [-754, -556, -359, -170], "900 K": [-799, -601, -403, -209]}, "c": {"300 K": [-660, -462, -268, -101], "600 K": [-743, -544, -347, -157], "900 K": [-782, -584, -386, -189]}}, "conductivity_over_relaxation_time_1e18_per_ohm_m_s": {"300 K": [0.014, 0.14, 1.4, 12], "600 K": [0.011, 0.11, 1.1, 9.9], "900 K": [0.0082, 0.082, 0.81, 7.3]}, "conductivity_over_relaxation_time_by_axis_1e18_per_ohm_m_s": {"a": {"300 K": [0.015, 0.15, 1.5, 13], "600 K": [0.012, 0.12, 1.2, 11], "900 K": [0.009, 0.09, 0.89, 8.1]}, "c": {"300 K": [0.013, 0.13, 1.2, 11], "600 K": [0.0095, 0.094, 0.93, 8.1], "900 K": [0.0066, 0.066, 0.65, 5.8]}}, "fermi_level_above_the_conduction_band_bottom_eV": {"300 K": [-0.14, -0.08, -0.01, 0.08], "600 K": [-0.33, -0.21, -0.09, 0.05], "900 K": [-0.56, -0.38, -0.2, -0.01]}, "conductivity_mass_in_electron_masses": {"300 K": [2.0, 2.0, 2.0, 2.3], "600 K": [2.5, 2.5, 2.6, 2.9], "900 K": [3.4, 3.4, 3.5, 3.8]}, "seebeck_mass_in_electron_masses": {"300 K": [3.8, 3.8, 3.8, 3.9], "600 K": [3.7, 3.7, 3.7, 3.6], "900 K": [3.4, 3.4, 3.4, 3.3]}, "highest_power_factor_over_relaxation_time_1e10_W_per_m_K2_s": {"300 K": 15, "600 K": 27, "900 K": 30}, "doping_at_that_power_factor_per_cm3": {"300 K": 5e+20, "600 K": 9e+20, "900 K": 1e+21}, "seebeck_coefficient_at_that_power_factor_microvolt_per_K": {"300 K": -147, "600 K": -176, "900 K": -204}, "gap_of_these_bands_eV": 5.16}, "structure": {"cell": {"a": 4.869, "c": 15.94}, "sites": [["Y", "3a", 0, 0, 0], ["Sc", "3b", 0, 0, 0.5], ["B", "6c", 0, 0, 0.245], ["O", "18f", 0.0194, 0.292, 0.2463]], "relaxed_in": "r²SCAN", "starting_structure": "a calculated one from the Materials Project"}, "ground_state": {"method": "r²SCAN", "program": "dft", "energy_above_hull_meV_per_atom": 11, "magnetic_order": "none"}, "notes_on_the_results": {"notes": ["The bands have a gap of 5.16 eV, against a gap of 5.16 eV without spin–orbit coupling.", "Within 0.3 eV of their bottom, the conduction bands have minima at the zone-boundary point k = (0, 0.5, 1) (3 valleys). Here k is in the reciprocal axes of the conventional cell. Valleys with a barrier of under 15 meV between them count as one.", "The highest power factor is sought among the dopings of 10¹⁷ to 10²¹ per cm³ that give the coefficient the carriers' own sign, and leave the Fermi level within 0.5 eV of the gap. At 900 K it is still rising at one of those limits."]}, "run_times": {"this_property": ["r²SCAN+SOC single point with band energies, 2 runs (10 atoms, 98 k-points): 8 s (bands at 74 k-points) and 13 s (bands at 148 k-points) on 16 vCPUs (AMD EPYC).", "BoltzTraP2, band interpolation and Boltzmann transport (10 atoms, 10 bands, 198 irreducible k-points): 8 s on 4 vCPUs (AMD EPYC).", "BoltzTraP2, band interpolation and search for valleys (10 atoms, 10 bands, 198 irreducible k-points): 3 s on 4 vCPUs (Intel Xeon).", "Together these used 6.3 vCPU-minutes."]}}